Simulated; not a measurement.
{"step": "Mo(NH3)F2* → MoF2* + NH3*", "face": "β-Mo₂N(001)", "about": "Part of a network of reactions for the thermal atomic layer deposition of Mo2N on itself. The slab was cut from the crystal at rev-vdW-DF2's lattice (a = 4.244, c = 7.987 Å), and is 10.3 Å thick, with its lowest 67% of atoms held and Mo and N outermost. In rev-vdW-DF2 it had the lowest surface energy of 12 endings with the film's own formula, of 8 low-index faces that aren't polar, each in its smallest cell. In rev-vdW-DF2's tests of this slab with Cl, CO and an adatom, a finer k-mesh than the energies' moved an energy of adsorption by up to 0.03 eV (1.3%), a wider cell (where the site was the same) by 0.01 eV (0.4%), and more held layers by 0.01 eV (0.6%), where the percentages are of those energies' mean size. In rev-vdW-DF2 3.5% of the bulk crystal's phonon modes are imaginary, down to 125i cm⁻¹, so it may distort, though this slab didn't. By that functional's static energies this ending would take up more N wherever the film is stable, so a lone fragment here binds to a face that would probably be partly covered. Vibrations are taken on a rigid slab, so by the reduced mass the stretch of a bond to one of its N, other than H's, can be a quarter or more too low. The film is taken to be this form of the crystal, though it may grow in another, or be amorphous.", "method": "Plane-wave PAW DFT in our DFT code. rev-vdW-DF2 made the structures and vibrations, from starts that learned potentials proposed, and r²SCAN+rVV10, optB88-vdW and RPBE are single points on those structures. optB88-vdW is close kin to rev-vdW-DF2, so their agreement shows little, and RPBE has no dispersion, so it binds large fragments too weakly. A star marks what is adsorbed. Each fragment is alone in its cell on a clean face, where a film that grows is crowded and rough. Energies are electronic, with no zero-point energy unless they say so. The slab is Mo72N36, with its lowest 72 atoms held, in a cell of 1.08 nm² by 27.5 Å, with a dipole correction. Its k-mesh is 2×2 shifted for structures and 3×3 shifted for energies, which are extrapolated from a Gaussian smearing of 0.2 eV. Each energy had a search for lower electronic states. rev-vdW-DF2's also tested for a magnet, and the other methods have spin only where it found one. Wavenumbers are with the slab held still, so by the reduced mass the stretch of a bond to one of its atoms is too low, by up to about half where that atom is much the lighter. Reactants and products are each at their lowest found, and apart, from runs that aren't among those timed here. Atoms count as bonded within 1.22 times the sum of their covalent radii plus 0.1 Å, and hollows of different stacking aren't told apart.", "search": "The learned potential PET-MAD began 18 scans and 40 guesses with the bonds half made, and refined the lowest, which it also tried at 24 other places. Another learned potential climbed from 32 copies of the lowest tops. DFT tried 3 of the lowest paths, and a lower one may exist. Moves between sites and conformers are taken to be faster than the step. One calculator jumped between all these structures, which is the likely cause of any warning on its trajectory's energy.", "known_errors": ["Against 15 barriers of small molecules on Ru, Rh, Ir and NiAl, derived from measurements (three are those of functionals that match molecular beams, one of them RPBE), the mean absolute error was 0.41 eV (46% of the mean size) in rev-vdW-DF2, 0.50 (55%) in r²SCAN+rVV10, 0.35 (39%) in optB88-vdW and 0.16 (18%) in RPBE. On average rev-vdW-DF2 put the 7 from the gas 0.56 eV (77%) too low, the 5 splittings on the surface 0.29 eV (31%) too low and the 3 recombinations 0.28 eV (22%) too high. In rev-vdW-DF2, 29 differences between them of over 0.2 eV (0.87 on average) were 58% off, and 86% had the right sign. So rev-vdW-DF2 missed our pass mark (0.2 eV and 25%, with differences under 50% off and 85% right in sign). RPBE met it. Trends between faces are barely tested. No measured case had a halogen, a precursor or a large ligand, or was on Mo or a silicide.", "In all 26 whole reactions that were checked against tabulated enthalpies (of metal halides, carbonyls and RuO₄), all four methods put the way from the gaseous precursor to the film too far uphill, by a mean 1.6 to 1.9 eV a molecule (47% to 57% of the mean size). Their spread doesn't show this error, and how it's shared among the steps is unknown.", "A random 162 steps were searched again on PET-MAD alone, about three times as hard and from another seed. In rev-vdW-DF2 its top was over 0.1 eV lower (about 14% of a typical barrier) in 24, and that much higher in 11. Only 10 of the lower ones were converged saddles that lead to the products, and those were at most 0.5 eV lower.", "As a test of the program alone, VASP made r²SCAN+rVV10 single points on the same structures for 1099 steps of smaller fragments without spin. Its barriers differed from our DFT code's by a mean 0.004 eV (0.6% of their mean size), and by at most 0.03."], "outcome": "The top is a saddle that was converged on DFT's forces, with a negative curvature along its mode. DFT relaxations from its two sides gave the structures before and after it. Those could stop at 0.05 eV/Å, so either may be a shelf and no true minimum.", "top_above_the_reactants_eV": {"rev-vdW-DF2": 0.67, "r²SCAN+rVV10": 0.72, "optB88-vdW": 0.7, "RPBE": 0.72, "range": "0.05 eV, 7% of their mean size (0.05 eV without RPBE)"}, "reaction_energy_eV": {"rev-vdW-DF2": -0.03, "r²SCAN+rVV10": 0.05, "optB88-vdW": -0.04, "RPBE": 0.13, "range": "0.17 eV, of values near zero (0.09 eV without RPBE)", "signs": "differ"}, "rates": {"about": "By transition-state theory, at kT/h over the highest in free energy of the top and the two sides, with no tunnelling, diffusion or count of equivalent paths. Where two fragments meet, a constant is per site, and is to be multiplied by both coverages. The adsorbate's atoms vibrate harmonically on a rigid slab, with imaginary modes and those under 50 cm⁻¹ raised to that, which understates the entropy of what is loosely bound.", "°C": [200, 300, 400], "forward": {"rev-vdW-DF2_zero_point_change_to_the_top_eV": -0.02, "rev-vdW-DF2_prefactor_over_the_top_at_300_°C_per_s": "3.1e+12", "log10_rate_constant_per_s": {"rev-vdW-DF2": [5.6, 6.8, 7.7], "r²SCAN+rVV10": [5.0, 6.3, 7.3], "optB88-vdW": [5.3, 6.6, 7.5], "RPBE": [5.1, 6.4, 7.3], "range": [0.6, 0.5, 0.4], "range_without_RPBE": [0.6, 0.5, 0.4]}}, "backward": {"rev-vdW-DF2_zero_point_change_to_the_top_eV": -0.02, "rev-vdW-DF2_prefactor_over_the_top_at_300_°C_per_s": "3.1e+12", "log10_rate_constant_per_s": {"rev-vdW-DF2": [5.3, 6.6, 7.5], "r²SCAN+rVV10": [5.6, 6.8, 7.7], "optB88-vdW": [4.9, 6.2, 7.2], "RPBE": [6.5, 7.5, 8.3], "range": [1.6, 1.3, 1.1], "range_without_RPBE": [0.7, 0.6, 0.5]}}}, "in_rev-vdW-DF2": {"apart": {"Mo(NH3)F2*": "Mo to 4 Mo; F to 1 Mo (×2)", "MoF2*": "Mo to 4 Mo; F to 1 Mo (×2)", "NH3*": "N to 1 Mo"}, "along_the_path": {"before": {"eV_against_the_top_on_the_structures_mesh": -0.03, "parting_Mo1–N4_Å": 2.34, "bonded": "Mo to 4 Mo; F to 1 Mo; N to 1 Mo"}, "top": {"eV_against_the_top_on_the_structures_mesh": 0.0, "parting_Mo1–N4_Å": 2.68, "bonded": "Mo to 4 Mo; F to 1 Mo; N to 1 Mo"}, "after": {"eV_against_the_top_on_the_structures_mesh": -0.08, "parting_Mo1–N4_Å": 3.08, "bonded": "Mo to 5 Mo; F to 1 Mo; N to 1 Mo"}}, "at_the_top": {"bonds_to_the_slab_Å": {"Mo1–Mo(s)": [2.33, 2.72, 2.72, 2.97], "F2–Mo(s)": [2.11], "N4–Mo(s)": [2.34]}, "own_bonds_Å": {"Mo1–F2": 2.05, "Mo1–F3": 1.95, "N4–H5": 1.04, "N4–H6": 1.03, "N4–H7": 1.03}, "bader_charge_e": -0.39, "bader_charges_e": {"Mo1": 0.9, "F2": -0.68, "F3": -0.69, "N4": -1.12, "H5": 0.44, "H6": 0.37, "H7": 0.38}, "work_function_eV": {"clean": 4.15, "with_it": 4.39}, "d_band_centre_of_the_bonded_atoms_when_clean_eV": -0.3, "largest_move_of_a_slab_atom_Å": 0.21, "wavenumbers_cm-1": "56i 62 105 122 133 163 179 196 232 312 333 440 538 587 683 1243 1561 1577 3186 3273 3384", "structure_Å": "Mo1 0.00 0.00 1.46; F2 -1.58 1.24 1.86; F3 0.54 0.14 3.33; N4 1.57 -2.08 2.09; H5 1.54 -1.37 2.85; H6 2.53 -2.43 2.03; H7 0.98 -2.86 2.39; Mo(s) 1.19 1.17 -0.16; Mo(s) -1.70 -1.73 -0.26; Mo(s) 1.19 -1.80 -0.20; Mo(s) -1.77 1.18 -0.24"}}, "doubts": ["Some of these results are doubtful; see the notes after them."], "notes_on_the_results": {"doubts": ["NH3* had the program's warning on its electronic state: density in vacuum."]}, "run_times": ["a search for a fragment's poses with the learned potential PET-MAD (115 atoms): 859 s on 16 vCPUs (AMD EPYC).", "a search for a step's saddles with the learned potential PET-MAD (115 atoms): 1,143 s on 16 vCPUs (AMD EPYC).", "rev-vdW-DF2 search for a saddle and its ends in our DFT code, with the learned potential PET-MAD choosing the steps, 2 runs (115 atoms): 254 to 1,286 s each on 16 vCPUs (AMD EPYC).", "rev-vdW-DF2 relaxation of a slab in our DFT code (108 atoms): 56 s on 16 vCPUs (AMD EPYC).", "rev-vdW-DF2 single point on a slab in our DFT code, with a search for lower electronic states, 3 runs (108 to 115 atoms): 31 to 1,487 s each on 16 vCPUs (AMD EPYC, Intel Xeon).", "r²SCAN+rVV10 single point on a slab in our DFT code, with a search for lower electronic states, 2 runs (108 to 115 atoms): 227 to 763 s each on 16 vCPUs (AMD EPYC, Intel Xeon).", "optB88-vdW single point on a slab in our DFT code, with a search for lower electronic states, 2 runs (108 to 115 atoms): 68 to 95 s each on 16 vCPUs (AMD EPYC, Intel Xeon).", "RPBE single point on a slab in our DFT code, with a search for lower electronic states, 2 runs (108 to 115 atoms): 75 to 122 s each on 16 vCPUs (AMD EPYC, Intel Xeon).", "searches for saddles and their ends with a learned potential, and not DFT (115 atoms): 29 s on one shared H100.", "rev-vdW-DF2 force constants of an adsorbate by finite differences in our DFT code, 2 runs (115 atoms): 570 to 1,714 s each on 16 vCPUs (Intel Xeon)."]}